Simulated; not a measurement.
{"formula": "SrOs2P2", "space_group": "I4/mmm", "property": "optical response and colour of a metal", "method": {"name": "r²SCAN", "program": "dft", "known_error": "In our tests on 21 metals, its reflectance near 633 nm missed the measured one by 4 percentage points in the median, but by 19 to 28 in copper, TiN and AuAl₂, and in an earlier test by 38 in VN."}, "notes": ["The spectrum is that of independent particles, without local fields or spin–orbit coupling. The free electrons' damping isn't calculated, but taken as 0.1 eV. The transitions between bands are smeared by 0.1 eV, and their lifetimes, which would smooth peaks and dips, are left out.", "A reflectance is a flat surface's at normal incidence, and the colour is that of its mirror reflection in daylight. They and ε are means over polarisations. The film is free-standing and has that mean ε, and the sunlight is AM1.5G. The sphere is far smaller than the wavelength, and a value for a range is a mean over photon energy. The dip is the lowest clear local minimum from 390 to 750 nm, and its place is only rough.", "The lowest plasmon is taken as the first energy at which ε₁ rises through zero with an ε₂ under 2, or under 5 if that zero is sharp. The strongest peak of energy loss can lie far higher. Over 8 eV ε₁ often grazes zero, so the plasmon can be many eV wide, and another zero could have counted. Its energy hasn't been tested against measurement."], "values": {"unscreened_plasma_energy_of_free_electrons_eV": 3.68, "least_unscreened_plasma_energy_over_polarisations_eV": 3.13, "polarisation_of_plasmon_and_onset": "across c", "lowest_plasmon_eV": 18.27, "interband_onset_eV": null, "reflectance_percent": {"450 nm": 38, "550 nm": 32, "633 nm": 42, "650 nm": 44}, "permittivity_at_633_nm": {"ε1": 3.3, "ε2": 11}, "dip_in_reflectance": {"wavelength_nm": 540, "reflectance_percent": 32}, "interband_ε2": {"0.5 eV": 8.3, "0.75 eV": 15, "1 eV": 16, "1.25 eV": 13, "1.5 eV": 14, "2 eV": 10, "3 eV": 9.7, "5 eV": 4.9}, "colour_CIELAB": {"L*": 66, "a*": 7, "b*": -2, "C*": 7}, "sunlight_absorbed_by_an_opaque_piece_percent": 56, "daylight_through_a_10_nm_film_percent": 41, "width_of_hyperbolic_range_eV": 0.0, "absorption_of_a_small_sphere_in_water_um2_per_um3": {"400 to 700 nm": 16, "700 to 1350 nm": 6.7}, "mean_interband_ε2_from_800_to_2500_nm": 14}, "structure": {"cell": {"a": 4.055, "c": 11.374}, "sites": [["Sr", "2a", 0, 0, 0], ["Os", "4d", 0, 0.5, 0.25], ["P", "4e", 0, 0, 0.3503]], "relaxed_in": "r²SCAN", "starting_structure": "a calculated one from the Materials Project"}, "ground_state": {"method": "r²SCAN", "program": "dft", "energy_above_hull_meV_per_atom": 0, "magnetic_order": "none"}, "notes_on_the_results": {"notes": ["The free electrons' plasma energy is 3.68 eV (3.9 across c and 3.1 along c). The plasmon is given for light polarised across c, where the crystal conducts best. That polarisation's ε₁ first rises through zero at 0.81 eV, but with an ε₂ of 13 that is too damped to count as a plasmon. The lowest zero that is sharp, or has little loss, is the plasmon at 18.27 eV.", "Up to 8 eV, the mean ε₂ of the transitions between bands has local peaks of 17 at 0.9 eV, 16 at 1.7 eV, 13 at 3.3 eV and 8.9 at 6.0 eV. For light polarised across c, the ε₂ of the transitions between bands is already over 1 at 0.3 eV, the lowest energy that is looked at, so no onset is given. A clear window, in which it stays under 1 just above the plasmon, is looked for only where the plasmon lies under 5 eV.", "At 633 nm, by axis, ε is 5.9 + 13i across c and −1.9 + 5.2i along c.", "Between 0.5 and 5 eV, a small sphere of it in water absorbs with its most prominent peak at 4.81 eV, where its cross-section for each volume is 42 μm² per μm³ and ε is 0.46 + 6.9i for the polarisation that absorbs most. The sphere's plasmon needs ε₁ near −3.5 and a small ε₂.", "From 6.10 eV to 7.64 eV, ε₁ is negative for one polarisation and positive for another, and that is the widest of several such stretches. But to count as hyperbolic it has to be larger in size than ε₂ in both, and no such range is 0.05 eV wide. Within that stretch it comes nearest at 6.64 eV, where ε is −2.3 + 6.9i across c and 5.7 + 7.0i along c."]}, "run_times": {"this_property": ["r²SCAN single point with independent-particle optics (5 atoms, 800 k-points, 43 empty bands): 2.4 min on 4 vCPUs (AMD EPYC)."]}}